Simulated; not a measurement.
{"material": "PbHfO₃/Sr₀.₅Ca₀.₅Zr₀.₅Ti₀.₅O₃ on SrZr₀.₇₅Ti₀.₂₅O₃(001)", "family": "junctions of perovskite oxides", "design": {"substrate": "SrZr0.75Ti0.25O3", "face": "001", "first": "PbHfO3", "second": "Sr0.5Ca0.5Zr0.5Ti0.5O3"}, "junction": "PbHfO₃/Sr₀.₅Ca₀.₅Zr₀.₅Ti₀.₅O₃ on SrZr₀.₇₅Ti₀.₂₅O₃(001)", "structure": "perovskite", "substrate": "SrZr₀.₇₅Ti₀.₂₅O₃", "face": "(001)", "method": {"program": "dft", "version": "0.2.0 for most permittivities and relaxations of superlattices", "settings": "PAW at 520 eV. Each layer is relaxed in r²SCAN as a strained bulk crystal. Its band edges are those of a dielectric-dependent hybrid, which is PBE0 with its share of exact exchange set once to the inverse of the layer's electronic permittivity in r²SCAN. r²SCAN adds the shifts from a finer k-mesh and from spin–orbit coupling. The potentials at the atoms of an r²SCAN superlattice line up the two layers, whose middles are held while the interfaces relax, and the barriers are the mean of its two interfaces'."}, "check_against_measurements": {"summary": "The barrier for holes was compared with five measured junctions (Schafranek et al., 2011; Treske et al., 2015; Baniecki et al., 2017; Kim et al., 2019; Hoffmann et al., 2026), which are too few for a verdict. Two of the five are photoemission values that their authors think 0.3 and 0.4 eV too small, and two more junctions were left out since laboratories disagree. Its mean error was 0.58 eV in a value, more than the measured values' mean size of 0.34 eV, and 0.43 eV in a change between two junctions, which beats predicting no change (0.73 eV) only through one of the five. Two barriers calculated as 1.1 eV were measured as 0.16 and 0.30 eV, and one calculated as −0.54 eV as 0.15 eV. HSE06, which hadn't been chosen beforehand, did better on the same five, with 0.37 eV in a value and 0.16 eV in a change. The barrier for electrons did worse than predicting no change, with a mean error of 1.2 eV on six junctions, whose values were derived from valence offsets and gaps, or from tunnelling fits that their authors call underestimates (Kim et al., 2017 and 2019; Cho et al., 2021). Alloys and the gaps are unchecked.", "properties": {"barrier for holes": {"bar": "missed, with too few cases, an error in a change of 0.43 eV, against a bar of 0.35 and 0.73 for predicting no change, and an error in a value of 0.58 eV, against a bar of 0.17", "least_change_taken_as_resolved": "0.75 eV"}}, "failed": {"barrier for electrons": "an error in a change of 0.83 eV, against a bar of 0.13 and 0.27 for predicting no change"}}, "warnings": "An alloy is one small ordered cell, the interfaces are undoped, and the atoms don't vibrate. Whether a layer could be grown, or would relax its strain, separate or take another structure, is untested. Each bulk layer keeps a centre of inversion, so a ferroelectric is calculated unpolarised. The superlattice's free planes can polarise. In five junctions with a titanate, barring their moves in the plane changed the r²SCAN line-up by up to 0.05 eV. Relaxed in the DFT code's r²SCAN, eleven alloys' lattice constants lay from 0.1% below to 0.8% above the interpolated ones, so an alloy's strains can be out by that much. Two B cations in equal amounts are in rock-salt order, whose gap may be far from a random alloy's. The layers share an AO plane at one interface and a BO₂ plane at the other, and the barriers are the mean of the two. Those planes leave no charge even where the cations' valences differ, so any electron gas is left out.", "definitions": "The barrier for electrons is the second layer's conduction edge less the first's, and that for holes is the first's valence edge less the second's. Of the four methods, the last is the result, and the only one that the check against measurements speaks of. The substrate only sets the lattice in the plane. Strain is positive under tension, against a lattice that in an alloy is interpolated linearly between calculated ones.", "barriers_from_the_first_layer_into_the_second_eV": {"r²SCAN": {"electrons": -0.673, "holes": 0.687}, "HSE06": {"electrons": -0.388, "holes": 0.963}, "dielectric-dependent hybrid": {"electrons": -0.327, "holes": 1.078}, "that hybrid with spin–orbit coupling": {"electrons": 0.05, "holes": 1.071}}, "calculated_alignment": "between straddling and staggered, as one barrier is under 0.1 eV", "layers": [{"material": "PbHfO₃", "is_an_ordered_model_of_an_alloy": false, "strains_along_the_cell_vectors_in_the_plane_percent": [-1.27, -1.27], "principal_strains_in_the_plane_percent": [-1.27, -1.27], "strain_along_the_growth_percent": 1.09, "mean_bonds_A": {"Hf–O": 2.082}, "mean_B_O_B_angles_degrees": {"in the plane": 157.3, "across the plane": 161.5}, "electronic_permittivity_r2scan": 5.78, "share_of_exact_exchange": 0.173, "orbitals_of_the_edges_r2scan": {"valence": {"O 2p": 0.758, "Pb 6s": 0.233}, "conduction": {"O 2s": 0.152, "O 2p": 0.085, "Hf 5s": 0.01, "Hf 6s": 0.007, "Hf 5d": 0.049, "Pb 6p": 0.696}}, "gap_eV": {"r²SCAN": 3.153, "HSE06": 3.719, "dielectric-dependent hybrid": 3.871, "that hybrid with spin–orbit coupling": 3.499}, "structure_before_relaxing_A": {"symbols": ["O", "O", "O", "O", "O", "O", "O", "O", "O", "O", "O", "O", "Hf", "Hf", "Hf", "Hf", "Pb", "Pb", "Pb", "Pb"], "cell": [[5.74, 0.0, 0.0], [0.0, 5.74, 0.0], [0.0, 0.0, 8.285436]], "positions": [[1.2915, 1.5785, -0.207142], [4.1615, 1.2915, 0.207142], [1.5785, 4.4485, -0.207142], [4.4485, 4.1615, 0.207142], [0.286992, 0.0, 2.071359], [2.583008, 2.87, 2.071359], [1.2915, 1.5785, 4.34986], [4.1615, 1.2915, 3.935576], [1.5785, 4.4485, 4.34986], [4.4485, 4.1615, 3.935576], [-0.286992, 0.0, 6.214077], [3.156992, 2.87, 6.214077], [0.0, 0.0, 0.0], [2.87, 2.87, 0.0], [0.0, 0.0, 4.142718], [2.87, 2.87, 4.142718], [2.87, 0.0, 2.071359], [0.0, 2.87, 2.071359], [2.87, 0.0, 6.214077], [0.0, 2.87, 6.214077]]}, "structure_after_relaxing_A": {"symbols": ["O", "O", "O", "O", "O", "O", "O", "O", "O", "O", "O", "O", "Hf", "Hf", "Hf", "Hf", "Pb", "Pb", "Pb", "Pb"], "cell": [[5.74, 0.0, 0.0], [0.0, 5.74, 0.0], [0.0, 0.0, 8.311225]], "positions": [[1.202187, 1.666495, 8.070304], [4.072187, 1.203505, 0.240921], [1.667813, 4.536495, 8.070304], [4.537813, 4.073505, 0.240921], [0.33587, 0.04097, 2.077806], [2.53413, 2.91097, 2.077806], [1.202187, 1.666495, 4.396533], [4.072187, 1.203505, 3.914692], [1.667813, 4.536495, 4.396533], [4.537813, 4.073505, 3.914692], [5.40413, -0.04097, 6.233419], [3.20587, 2.82903, 6.233419], [0.0, -0.0, 0.0], [2.87, 2.87, 0.0], [0.0, -0.0, 4.155612], [2.87, 2.87, 4.155612], [2.87049, -0.082531, 2.077806], [-0.00049, 2.787469, 2.077806], [2.86951, 0.082531, 6.233419], [0.00049, 2.952531, 6.233419]]}}, {"material": "Sr₀.₅Ca₀.₅Zr₀.₅Ti₀.₅O₃", "is_an_ordered_model_of_an_alloy": true, "strains_along_the_cell_vectors_in_the_plane_percent": [2.46, 2.46], "principal_strains_in_the_plane_percent": [2.46, 2.46], "strain_along_the_growth_percent": -1.27, "mean_bonds_A": {"Zr–O": 2.108, "Ti–O": 1.99}, "mean_B_O_B_angles_degrees": {"in the plane": 158.0, "across the plane": 153.4}, "electronic_permittivity_r2scan": 4.88, "share_of_exact_exchange": 0.205, "orbitals_of_the_edges_r2scan": {"valence": {"O 2p": 0.989}, "conduction": {"O 2p": 0.026, "Zr 4d": 0.25, "Ti 3d": 0.721}}, "gap_eV": {"r²SCAN": 3.167, "HSE06": 4.294, "dielectric-dependent hybrid": 4.623, "that hybrid with spin–orbit coupling": 4.62}, "structure_before_relaxing_A": {"symbols": ["O", "O", "O", "O", "O", "O", "O", "O", "O", "O", "O", "O", "Zr", "Ti", "Ti", "Zr", "Sr", "Ca", "Sr", "Ca"], "cell": [[5.74, 0.0, 0.0], [0.0, 5.74, 0.0], [0.0, 0.0, 7.808154]], "positions": [[1.2915, 1.5785, -0.19519], [4.1615, 1.2915, 0.19519], [1.5785, 4.4485, -0.19519], [4.4485, 4.1615, 0.19519], [0.287021, 0.0, 1.952039], [2.582979, 2.87, 1.952039], [1.2915, 1.5785, 4.099267], [4.1615, 1.2915, 3.708887], [1.5785, 4.4485, 4.099267], [4.4485, 4.1615, 3.708887], [-0.287021, 0.0, 5.856116], [3.157021, 2.87, 5.856116], [0.0, 0.0, 0.0], [2.87, 2.87, 0.0], [0.0, 0.0, 3.904077], [2.87, 2.87, 3.904077], [2.87, 0.0, 1.952039], [0.0, 2.87, 1.952039], [2.87, 0.0, 5.856116], [0.0, 2.87, 5.856116]]}, "structure_after_relaxing_A": {"symbols": ["O", "O", "O", "O", "O", "O", "O", "O", "O", "O", "O", "O", "Zr", "Ti", "Ti", "Zr", "Sr", "Ca", "Sr", "Ca"], "cell": [[5.74, 0.0, 0.0], [0.0, 5.74, 0.0], [-0.004607, 0.025519, 7.822478]], "positions": [[1.291401, 1.680962, 7.453867], [4.09964, 1.310855, 0.244116], [1.635752, 4.454664, 7.578362], [4.443991, 4.084557, 0.368611], [0.386781, 0.228097, 2.022719], [2.390675, 2.863925, 1.889432], [1.198042, 1.60801, 4.278266], [4.179305, 1.238453, 3.679119], [1.556087, 4.527066, 4.143359], [4.537351, 4.157509, 3.544212], [5.348611, -0.202578, 5.799759], [3.344718, 2.901594, 5.933046], [-0.0, -0.0, -0.0], [2.87, 2.87, -0.0], [-0.002304, 0.012759, 3.911239], [2.867696, 2.882759, 3.911239], [2.893943, -0.139137, 1.952014], [-0.039417, 2.677762, 1.966953], [2.841449, 0.164656, 5.870464], [0.03481, 3.087757, 5.855525]]}}], "superlattice": {"thicknesses_A": {"PbHfO₃": 22.9, "Sr₀.₅Ca₀.₅Zr₀.₅Ti₀.₅O₃": 25.4}, "atoms_held": [1, 3, 6, 8, 11, 14, 17, 20, 23, 26, 29, 31, 34, 36, 39, 42, 45, 48, 51, 53, 56, 59, 63, 66, 70, 73, 76, 79, 82, 85, 89, 92, 95, 98, 102, 105, 108, 111, 115, 118], "structure_before_relaxing_A": {"symbols": ["O", "O", "O", "O", "O", "O", "O", "O", "O", "O", "O", "O", "O", "O", "O", "O", "O", "O", "O", "O", "O", "O", "O", "O", "O", "O", "O", "O", "O", "O", "O", "O", "O", "Hf", "Hf", "Hf", "Hf", "Hf", "Hf", "Hf", "Hf", "Hf", "Hf", "Hf", "Pb", "Pb", "Pb", "Pb", "Pb", "Pb", "Pb", "Pb", "Pb", "Pb", "Pb", "O", "O", "O", "O", "O", "O", "O", "O", "O", "O", "O", "O", "O", "O", "O", "O", "O", "O", "O", "O", "O", "O", "O", "O", "O", "O", "O", "O", "O", "O", "O", "O", "O", "O", "O", "O", "O", "O", "O", "Zr", "Zr", "Zr", "Ti", "Ti", "Ti", "Ti", "Ti", "Ti", "Ti", "Zr", "Zr", "Zr", "Sr", "Sr", "Sr", "Ca", "Ca", "Ca", "Sr", "Sr", "Sr", "Sr", "Ca", "Ca", "Ca"], "cell": [[5.74, 0.0, 0.0], [0.0, 5.74, 0.0], [-0.014973, 0.082937, 48.278922]], "positions": [[1.187214, 1.749432, 48.038001], [1.202187, 1.666495, 8.070304], [1.202187, 1.666495, 16.381529], [4.072187, 1.203505, 8.552146], [4.072187, 1.203505, 16.863371], [1.65284, 4.619432, 48.038001], [1.667813, 4.536495, 8.070304], [1.667813, 4.536495, 16.381529], [4.537813, 4.073505, 8.552146], [4.537813, 4.073505, 16.863371], [0.33587, 0.04097, 2.077806], [0.33587, 0.04097, 10.389031], [0.33587, 0.04097, 18.700256], [2.53413, 2.91097, 2.077806], [2.53413, 2.91097, 10.389031], [2.53413, 2.91097, 18.700256], [1.202187, 1.666495, 4.396533], [1.202187, 1.666495, 12.707758], [1.202187, 1.666495, 21.018983], [4.072187, 1.203505, 3.914692], [4.072187, 1.203505, 12.225917], [4.072187, 1.203505, 20.537142], [1.667813, 4.536495, 4.396533], [1.667813, 4.536495, 12.707758], [1.667813, 4.536495, 21.018983], [4.537813, 4.073505, 3.914692], [4.537813, 4.073505, 12.225917], [4.537813, 4.073505, 20.537142], [5.40413, 5.69903, 6.233419], [5.40413, 5.69903, 14.544644], [3.20587, 2.82903, 6.233419], [3.20587, 2.82903, 14.544644], [3.20587, 2.82903, 22.855869], [0.0, 0.0, 0.0], [0.0, 5.74, 8.311225], [0.0, 5.74, 16.62245], [2.87, 2.87, 8.311225], [2.87, 2.87, 16.62245], [0.0, 5.74, 4.155612], [0.0, 5.74, 12.466837], [0.0, 5.74, 20.778062], [2.87, 2.87, 4.155612], [2.87, 2.87, 12.466837], [2.87, 2.87, 20.778062], [2.87049, 5.657469, 2.077806], [2.87049, 5.657469, 10.389031], [2.87049, 5.657469, 18.700256], [-0.00049, 2.787469, 2.077806], [-0.00049, 2.787469, 10.389031], [-0.00049, 2.787469, 18.700256], [2.86951, 0.082531, 6.233419], [2.86951, 0.082531, 14.544644], [0.00049, 2.952531, 6.233419], [0.00049, 2.952531, 14.544644], [0.00049, 2.952531, 22.855869], [1.294857, 1.661823, 24.442877], [1.29025, 1.687342, 32.265355], [1.285643, 1.712861, 40.087833], [4.098489, 1.317235, 25.055604], [4.093882, 1.342754, 32.878082], [4.089275, 1.368273, 40.70056], [4.09964, 1.310855, 0.244116], [1.639208, 4.435525, 24.567372], [1.634601, 4.461044, 32.38985], [1.629994, 4.486563, 40.212328], [4.44284, 4.090937, 25.180099], [4.438233, 4.116456, 33.002577], [4.433626, 4.141975, 40.825055], [4.443991, 4.084557, 0.368611], [0.38563, 0.234477, 26.834207], [0.381023, 0.259996, 34.656685], [0.376416, 0.285515, 42.479163], [2.389524, 2.870305, 26.70092], [2.384917, 2.895824, 34.523398], [2.38031, 2.921343, 42.345876], [1.196891, 1.61439, 29.089754], [1.192284, 1.639909, 36.912232], [1.187677, 1.665428, 44.73471], [4.178154, 1.244833, 28.490607], [4.173547, 1.270352, 36.313085], [4.16894, 1.295871, 44.135563], [1.554936, 4.533446, 28.954847], [1.550329, 4.558965, 36.777325], [1.545722, 4.584484, 44.599803], [4.5362, 4.163889, 28.3557], [4.531593, 4.189408, 36.178178], [4.526986, 4.214927, 44.000656], [5.352067, 5.518283, 22.788769], [5.34746, 5.543802, 30.611247], [5.342853, 5.569321, 38.433725], [5.338246, 5.59484, 46.256203], [3.343567, 2.907974, 30.744534], [3.33896, 2.933493, 38.567012], [3.334353, 2.959012, 46.38949], [-0.001151, 5.74638, 24.811488], [-0.005758, 5.771899, 32.633966], [-0.010365, 5.797418, 40.456444], [2.868849, 2.87638, 24.811488], [2.864242, 2.901899, 32.633966], [2.859635, 2.927418, 40.456444], [2.87, 2.87, 0.0], [-0.003455, 5.759139, 28.722727], [-0.008062, 5.784658, 36.545205], [-0.012669, 5.810177, 44.367683], [2.866545, 2.889139, 28.722727], [2.861938, 2.914658, 36.545205], [2.857331, 2.940177, 44.367683], [2.892792, 5.607243, 26.763502], [2.888185, 5.632762, 34.58598], [2.883578, 5.658281, 42.408458], [5.699432, 2.684142, 26.778441], [5.694825, 2.709661, 34.600919], [5.690218, 2.73518, 42.423397], [2.844905, 0.145517, 22.859474], [2.840298, 0.171036, 30.681952], [2.835691, 0.196555, 38.50443], [2.831084, 0.222074, 46.326908], [0.033659, 3.094137, 30.667013], [0.029052, 3.119656, 38.489491], [0.024445, 3.145175, 46.311969]]}, "structure_after_relaxing_A": {"symbols": ["O", "O", "O", "O", "O", "O", "O", "O", "O", "O", "O", "O", "O", "O", "O", "O", "O", "O", "O", "O", "O", "O", "O", "O", "O", "O", "O", "O", "O", "O", "O", "O", "O", "Hf", "Hf", "Hf", "Hf", "Hf", "Hf", "Hf", "Hf", "Hf", "Hf", "Hf", "Pb", "Pb", "Pb", "Pb", "Pb", "Pb", "Pb", "Pb", "Pb", "Pb", "Pb", "O", "O", "O", "O", "O", "O", "O", "O", "O", "O", "O", "O", "O", "O", "O", "O", "O", "O", "O", "O", "O", "O", "O", "O", "O", "O", "O", "O", "O", "O", "O", "O", "O", "O", "O", "O", "O", "O", "O", "Zr", "Zr", "Zr", "Ti", "Ti", "Ti", "Ti", "Ti", "Ti", "Ti", "Zr", "Zr", "Zr", "Sr", "Sr", "Sr", "Ca", "Ca", "Ca", "Sr", "Sr", "Sr", "Sr", "Ca", "Ca", "Ca"], "cell": [[5.74, 0.0, 0.0], [0.0, 5.74, 0.0], [-0.014973, 0.082937, 48.278922]], "positions": [[1.32442, 1.644859, 47.977157], [1.202187, 1.666495, 8.070304], [1.200298, 1.672647, 16.372841], [4.072187, 1.203505, 8.552146], [4.074509, 1.205898, 16.857411], [1.535203, 4.390286, 48.039484], [1.667813, 4.536495, 8.070304], [1.665156, 4.534464, 16.383448], [4.537813, 4.073505, 8.552146], [4.542189, 4.074487, 16.869284], [0.245043, -0.130378, 2.072536], [0.33587, 0.04097, 10.389031], [0.335471, 0.097754, 18.6876], [2.629336, 2.745037, 2.012781], [2.53413, 2.91097, 10.389031], [2.528151, 2.844546, 18.700303], [1.24292, 1.626192, 4.368848], [1.202187, 1.666495, 12.707758], [1.252183, 1.626507, 21.067674], [4.064627, 1.186622, 3.933121], [4.072187, 1.203505, 12.225917], [4.075498, 1.207978, 20.547734], [1.631954, 4.494378, 4.39382], [1.667813, 4.536495, 12.707758], [1.666994, 4.533615, 21.018612], [4.558598, 4.045258, 3.937028], [4.537813, 4.073505, 12.225917], [4.52381, 4.093702, 20.514313], [5.397878, 5.670686, 6.229457], [5.40413, 5.69903, 14.544644], [3.207553, 2.793572, 6.217575], [3.20587, 2.82903, 14.544644], [3.191695, 2.830936, 22.865239], [0.01262, 0.081435, 0.020672], [0.0, 5.74, 8.311225], [0.00525, 5.739597, 16.613544], [2.87, 2.87, 8.311225], [2.871396, 2.880085, 16.625809], [0.005649, 5.768926, 4.16058], [0.0, 5.74, 12.466837], [0.009933, 5.716301, 20.752854], [2.865651, 2.909368, 4.130248], [2.87, 2.87, 12.466837], [2.880757, 2.891204, 20.783924], [2.917121, 5.989283, 2.028711], [2.87049, 5.657469, 10.389031], [2.898127, 5.732244, 18.713524], [-0.041037, 3.070379, 2.020384], [-0.00049, 2.787469, 10.389031], [0.01024, 2.762865, 18.679501], [2.871146, 0.143896, 6.220496], [2.86951, 0.082531, 14.544644], [-0.006129, 3.002464, 6.211778], [0.00049, 2.952531, 14.544644], [0.053742, 2.778882, 22.872563], [1.398442, 1.579819, 24.543618], [1.29025, 1.687342, 32.265355], [1.264687, 1.708128, 40.091641], [4.168926, 1.37741, 25.09224], [4.093882, 1.342754, 32.878082], [4.075356, 1.357402, 40.693246], [4.119679, 1.284106, 0.199091], [1.671005, 4.442159, 24.600828], [1.634601, 4.461044, 32.38985], [1.623652, 4.480906, 40.232333], [4.428835, 4.115523, 25.179618], [4.438233, 4.116456, 33.002577], [4.420194, 4.129727, 40.833363], [4.376527, 4.116676, 0.241526], [0.380891, 0.225254, 26.845868], [0.381023, 0.259996, 34.656685], [0.357627, 0.276612, 42.494462], [2.394539, 2.887749, 26.709371], [2.384917, 2.895824, 34.523398], [2.38952, 2.892512, 42.360454], [1.195809, 1.644343, 29.089943], [1.192284, 1.639909, 36.912232], [1.157513, 1.660085, 44.74847], [4.173226, 1.249101, 28.487826], [4.173547, 1.270352, 36.313085], [4.146895, 1.253034, 44.184832], [1.564024, 4.553702, 28.958348], [1.550329, 4.558965, 36.777325], [1.561521, 4.580869, 44.612989], [4.553683, 4.168499, 28.362502], [4.531593, 4.189408, 36.178178], [4.533395, 4.166937, 44.036736], [5.379935, 5.810074, 22.801995], [5.345101, 5.547507, 30.615154], [5.342853, 5.569321, 38.433725], [5.374293, 5.591627, 46.291745], [3.345248, 2.913845, 30.748233], [3.33896, 2.933493, 38.567012], [3.299905, 2.920423, 46.412386], [0.014066, 5.647408, 24.830185], [-0.005758, 5.771899, 32.633966], [0.008511, 5.824457, 40.456179], [2.882772, 2.825301, 24.821842], [2.864242, 2.901899, 32.633966], [2.898298, 2.944096, 40.468164], [2.876701, 2.962388, 0.014969], [-0.031633, 5.695176, 28.717397], [-0.008062, 5.784658, 36.545205], [0.019032, 5.870677, 44.405516], [2.832718, 2.865406, 28.729238], [2.861938, 2.914658, 36.545205], [2.889934, 2.959927, 44.379152], [2.880661, 5.604996, 26.754784], [2.888185, 5.632762, 34.58598], [2.892672, 5.670057, 42.427173], [5.684789, 2.604928, 26.814623], [5.694825, 2.709661, 34.600919], [5.731131, 2.775667, 42.428826], [2.856638, 0.118278, 22.825125], [2.833834, 0.168208, 30.683231], [2.835691, 0.196555, 38.50443], [2.857354, 0.226961, 46.371701], [0.018481, 3.069559, 30.6825], [0.029052, 3.119656, 38.489491], [0.023747, 3.201202, 46.328459]]}}, "run_times": ["r²SCAN relaxation of a strained layer in the DFT code, 4 runs (20 atoms): 43 to 104 s each on 16 vCPUs (AMD EPYC, Intel Xeon).", "r²SCAN bands and permittivity of a strained layer in the DFT code, 2 runs (20 atoms): 62 to 155 s each on 16 vCPUs (AMD EPYC, Intel Xeon).", "r²SCAN, HSE06, dielectric-dependent hybrid and spin–orbit levels of a strained layer in the DFT code, 2 runs (20 atoms): 163 to 409 s each on 16 vCPUs (AMD EPYC, Intel Xeon).", "r²SCAN relaxation of the superlattice (120 atoms): 1,075 s on 16 vCPUs (Intel Xeon)."]}